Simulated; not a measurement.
{"formula": "Li2UPuBr8", "space_group": "P2/m", "property": "band gap", "method": {"name": "HSE06, without phonons or spin–orbit coupling", "program": "dft", "known_error": "We have no test on such magnets, and in our tests on four magnetic dioxides of actinides HSE06 missed the measured gap by 0.3 eV on average."}, "notes": ["The least direct gap is taken within one spin.", "HSE06 with spin–orbit coupling isn't set up here for magnets.", "Spin–orbit coupling, which is left out, splits a partly filled f shell, and may change this gap markedly.", "Coordinates of k are in the reciprocal axes of the conventional cell.", "The remaining notes are on the crystal's structure and ground state.", "A partly filled 5f shell has several states in r²SCAN, and a calculation can end in one that is up to 0.1 eV per atom above the lowest, with another gap and another ranking of the magnetic orders.", "The ground state's moments on uranium and plutonium are the spins alone, without the orbital moments that spin–orbit coupling brings. The real moments on uranium and plutonium, and their order, may be quite different, or they may vanish.", "r²SCAN puts the filled 5f levels of plutonium too high and the empty ones too low, so the real gap may be much wider than r²SCAN's, as it was by 1.5 to 2 eV in our tests of three dioxides.", "r²SCAN+U can choose the wrong magnetic order, or give one to a crystal that really has none."], "values": {"band_gap_eV": 1.64, "gap_type": "indirect", "valence_top_at": "zone-boundary point k = (0.5, 0, −0.5)", "conduction_bottom_at": "zone-boundary point k = (0, 0.5, 0)", "least_direct_gap_eV": 1.68, "least_direct_gap_at": "zone-boundary point k = (0.5, 0, −0.5)", "band_gap_with_spin_orbit_eV": null, "sizes_of_the_largest_moments_within_atomic_spheres_μB": {"Pu": 4.79, "U": 2.76}}, "structure": {"cell": {"a": 6.539, "b": 8.637, "c": 6.803, "beta": 92.83}, "sites": [["Li", "2i", 0, 0.2507, 0], ["U", "1g", 0.5, 0, 0.5], ["Pu", "1h", 0.5, 0.5, 0.5], ["Br", "2m", 0.2176, 0, 0.162], ["Br", "2n", 0.2192, 0.5, 0.1675], ["Br", "4o", 0.2659, 0.2519, 0.6721]], "relaxed_in": "r²SCAN+U (U = 1 eV on uranium)", "starting_structure": "a calculated one from the Alexandria database"}, "ground_state": {"method": "r²SCAN+U", "program": "dft", "energy_above_hull_meV_per_atom": 52, "band_gap_eV": 0.36, "magnetic_order": "ferromagnetic"}, "notes_on_the_results": {"notes": ["Both edges belong to the majority spin."]}, "run_times": {"this_property": ["HSE06 single point with band energies, 2 runs (12 atoms, 24 k-points, bands at 4 k-points, spin-polarised): 3.8 to 12 min each on 16 vCPUs.", "PBEsol+U single point, with its SCF unconverged (12 atoms, 8 k-points, spin-polarised): 69 s on 4 vCPUs (Intel Xeon).", "PBEsol+U single point, 2 runs (12 atoms, 8 k-points, spin-polarised): 17 s to 2.2 min each on 4 vCPUs (Intel Xeon).", "PBEsol+U search for the lowest filling of the orbitals (12 atoms, 8 k-points, spin-polarised, light settings): 4.1 min on 4 vCPUs (Intel Xeon).", "Together these used 4.7 vCPU-hours."]}}